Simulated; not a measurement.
{"formula": "K5CrCl8", "space_group": "Cmmm", "property": "magnetic ground state among collinear orders", "method": {"name": "r²SCAN+U+rVV10 (U = 1 eV on Cr)", "program": "dft", "known_error": "On oxides and halides with a U in our tests, it told rightly whether a magnet has a net moment or is an antiferromagnet in 158 of 184, missed measured ordered moments by 0.3 μB on average, and gave an order to 10 of 11 that really have none. Its competing phases and elements may have used any of our builds. Put on one zero, their energies agreed within 0.13 meV per atom in nine of ten, but about one magnetic run in fifty ended in another state."}, "notes": ["The moments are spins alone, and a site's is that within a sphere whose radius is about 0.4 of its atom's shortest bond.", "In our tests on five chlorides and bromides, the gap in r²SCAN with a U was up to 1.5 eV too narrow."], "caution": "Some of these results are doubtful; see the notes after them.", "structure": {"cell": {"a": 8.728, "b": 12.104, "c": 8.638}, "sites": [["K", "2a", 0, 0, 0], ["K", "8m", 0.25, 0.25, 0.2497], ["Cr", "2d", 0, 0, 0.5], ["Cl", "4i", 0, 0.2513, 0], ["Cl", "4j", 0, 0.1978, 0.5], ["Cl", "8o", 0.1931, 0, 0.3066]], "relaxed_in": "r²SCAN+U+rVV10 (U = 1 eV on Cr)", "starting_structure": "a calculated one, made by putting other elements into a structure from the Materials Project or the Crystallography Open Database and relaxing it with the learned potential PET-OMat"}, "values": {"magnetic_order": "ferromagnetic", "kind_of_order_is_decided_in_this_method": false, "net_moment_μB_per_formula_unit": 3.0, "magnetisation_T": 0.077, "site_moments_μB": {"Cr": 2.76}}, "ground_state": {"method": "r²SCAN+U+rVV10", "program": "dft", "energy_above_hull_meV_per_atom": 51}, "notes_on_the_results": {"notes": ["The magnetic order is undecided, since the lowest states are too close to rank with confidence. One of them has opposed spins and no net moment, and the values are for another. The spins lie 7.5 Å or more apart and hardly couple, so they would be paramagnetic at all but the lowest temperatures.", "This is the lowest state found from seven collinear starts. With the full k-points, and relaxed only where that promised a gain, the best other state, in which the share of Cr–Cr pairs that are opposed is half at 7.46 Å and all at 8.64 Å, lies within 0.1 meV per Cr of it. The gap depends on the order: in r²SCAN+U+rVV10 and on the same k-points, another state, with opposed spins and no net moment, has a gap that is 0.06 eV wider."]}}